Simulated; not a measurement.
{"property": "hyperfine couplings of a paramagnetic defect, as ESR and ENDOR would see them", "host": "wurtzite GaN", "formula": "GaN", "defect": "Ca on a site of Ga next to In on a site of Ga", "symbol": "Ca_Ga–In_Ga", "charge": 0, "spin_S": "1/2", "method": "Every coupling is calculated by DFT, and not measured, in the plane-wave PAW program VASP 6.6.1 (a patched build), with the tensors as in Szász, Hornos, Marsman and Gali (Phys. Rev. B 88, 075202). Each is under its method's name: the screened hybrid HSE06; DD-PBE0, an unscreened hybrid with a share of 1/ε∞ = 0.184 of exact exchange (with ε∞ from r²SCAN in our DFT code); the meta-GGA r²SCAN; or the GGA PBEsol. With less exact exchange a trapped carrier tends to spread further. The cell has 156 sites, on r²SCAN's lattice from our DFT code, with the Γ point alone, a cutoff of 405 eV and the PAW files Ca_sv_GW, Ga_d_GW, In_d and N. The starting structure and the spin came from an earlier search over sites, shapes and spins, in r²SCAN and HSE06 in our DFT code. HSE06 relaxed it at that spin, aiming at forces under 0.05 eV/Å. Each method was then made self-consistent at that one structure and spin, from HSE06's orbitals. To show the one k-point's error, which is probably smaller in the hybrids, PBEsol was also run on a 2×2×2 Monkhorst–Pack mesh. The contact term includes VASP's perturbative term for the core's polarisation at N, which VASP finds with a GGA's potential in every method. It leaves out the frozen core's polarisation at Ca, Ga and In. The calculation is scalar-relativistic, with no spin–orbit coupling, and so has no g shift and no orbital term. It has no vibrations either. Nuclear spins, moments and abundances are from EasySpin's table, after Stone (IAEA INDC(NDS)-0658 and 0650).", "lab_check": "For nuclei other than transition-metal guests' own, the method passed its check against 73 measured couplings of 45 centres: HSE06's median error in a coupling's size was 7%, with 65 within 30%. DD-PBE0's was 7%, r²SCAN's 10% and PBEsol's 19%. HSE06's median error in 16 measured quadrupole couplings' sizes was 8%, and 58 of 71 centres had the point group of their source's model. Signs weren't checked, and many of the measured values were read from abstracts or from others' tables. Another 8 measured centres have no finished calculation.", "known_error": "In tests in HSE06 on a few centres, the largest coupling of the atom with the most spin changed by up to 7% in a cell twice as large (5 centres, in SiC, AlN, Si₃N₄ and HfO₂), by up to 3% with a higher cutoff and finer grids (9 centres), and by under 1% when relaxed further (10). In the first two of those tests, weaker couplings changed by up to 11% and 6%. All of those were at the Γ point. For five more centres in smaller cells of InGaZnO₄, In₂O₃ and ZnO, three of them at a mean-value point, the higher cutoff and finer grids changed none by over 4%. In narrower gaps the spin reaches further, and the errors are larger: for Se⁺ in Si, in PBEsol, 512 sites on a mesh changed the nearest Si's coupling by about 20%, and a weaker one by over a factor of two. Each PAW file was tested on a few small radicals or free ions, against all-electron X2C in PySCF in the same functional, with the coupling's operator by our own code. Each isotope below has VASP's error in a for the worst test with s-like spin, and for the worst with pure p or d spin, whose a comes from polarisation alone, where there was such a test. Those errors are percentages of the all-electron HSE06 value, and a positive one lies on the side away from zero. With p or d spin, much of r²SCAN's and PBEsol's difference from HSE06 in a is this error in the core's treatment, so b and the atoms' spins compare the functionals more fairly. The field gradients weren't tested in that way. Quadrupole couplings of B, Zn, Ga, Ge and In may be somewhat off. Searching 61 defects again, with three times the random moves, found a lower state at 7 of their 183 stable charges (4%).", "definitions": "Couplings are for H = S·A·I, with the state's whole spin S, and include the sign of the isotope's magnetic moment. The isotropic part a is the contact term. The axial part b is half of the dipolar principal value of largest size, so an axial tensor has a + 2b along its axis and a − b across it. At g = 2, 28.0 MHz splits a line by 1 mT. Vzz is the electric field gradient's principal value of largest size, and η is |Vxx − Vyy|/|Vzz|. In the methods other than HSE06, b and Vzz are from the principal values whose axes lie nearest to HSE06's. An atom's spin is the net spin, in electrons, of all the space that is nearer to it than to any other atom, so a vacancy's is shared among its neighbours. The parts by angular momentum are those within its PAW sphere, which misses much of a diffuse orbital and can take in some of a neighbour's. Places are in Å from the defect's middle. They and the axes are in the Cartesian frame of the primitive cell below. A small v is a vacancy.", "structure_in_HSE06": {"in_words": "One Ca lies on a 4-fold site of Ga, with 4 N at 2.20 to 2.26 Å. One In lies on a 4-fold site of Ga, with 4 N at 2.07 to 2.12 Å. Those two atoms are 3.34 Å apart.", "atoms_as_element_x_y_z_spin": ["Ca -0.84 0.44 -1.38 0.04", "In 0.84 -0.44 1.38 0.00", "N -0.91 0.55 0.84 0.00", "N 2.57 0.55 0.70 0.00", "N 0.84 -2.44 0.70 0.00", "N 0.85 -0.45 3.50 0.00", "N -0.75 2.57 -1.92 0.01", "N 1.06 -0.57 -1.89 0.01", "N -2.72 -0.65 -1.97 0.77"]}, "spin_on_all_atoms_by_element": {"HSE06": {"Ca": 0.04, "Ga": -0.02, "In": 0.0, "N": 0.98}, "DD-PBE0": {"Ca": 0.04, "Ga": -0.02, "In": 0.0, "N": 0.98}, "r²SCAN": {"Ca": 0.04, "Ga": -0.03, "In": 0.0, "N": 0.99}, "PBEsol": {"Ca": 0.03, "Ga": 0.0, "In": 0.0, "N": 0.97}, "PBEsol on the mesh": {"Ca": 0.03, "Ga": 0.0, "In": 0.0, "N": 0.96}}, "isotopes": {"⁴³Ca": {"I": "7/2", "γ/2π_MHz/T": -2.869, "Q_barn": -0.0408, "natural_abundance_percent": 0.135, "tests_on_radicals": {"with s-like spin": {"all_electron_a_in_HSE06_MHz": -299, "VASP's_error_percent": {"HSE06": 2, "r²SCAN": 3, "PBEsol": 3}}, "VASP's_error_in_b_in_HSE06_percent": -3}}, "¹¹⁵In": {"I": "9/2", "γ/2π_MHz/T": 9.386, "Q_barn": 0.77, "natural_abundance_percent": 95.71, "tests_on_radicals": {"with s-like spin": {"all_electron_a_in_HSE06_MHz": 3007, "VASP's_error_percent": {"HSE06": -3, "r²SCAN": 0, "PBEsol": 1}}, "with pure p spin": {"all_electron_a_in_HSE06_MHz": -489, "VASP's_error_percent": {"HSE06": -3, "r²SCAN": 2, "PBEsol": -2}}, "VASP's_error_in_b_in_HSE06_percent": 0}}, "¹⁴N": {"I": "1", "γ/2π_MHz/T": 3.078, "Q_barn": 0.02044, "natural_abundance_percent": 99.632, "tests_on_radicals": {"with s-like spin": {"all_electron_a_in_HSE06_MHz": 127, "VASP's_error_percent": {"HSE06": 2, "r²SCAN": 13, "PBEsol": 5}}, "with pure p spin": {"all_electron_a_in_HSE06_MHz": 26.2, "VASP's_error_percent": {"HSE06": 6, "r²SCAN": 67, "PBEsol": 22}}, "VASP's_error_in_b_in_HSE06_percent": 3}}, "⁶⁹Ga": {"I": "3/2", "γ/2π_MHz/T": 10.248, "Q_barn": 0.171, "natural_abundance_percent": 60.108, "tests_on_radicals": {"with s-like spin": {"all_electron_a_in_HSE06_MHz": 1783, "VASP's_error_percent": {"HSE06": -1, "r²SCAN": -3, "PBEsol": 0}}, "with pure p spin": {"all_electron_a_in_HSE06_MHz": -310, "VASP's_error_percent": {"HSE06": 22, "r²SCAN": 31, "PBEsol": 5}}, "VASP's_error_in_b_in_HSE06_percent": -2}}}, "about_the_shells": "No symmetry was imposed on the runs. The approximate point group has those of the crystal's operations that keep the nearby atoms within 0.07 Å (0.2 Å in a flexible network, if its bonds match), and the main spins and their couplings within 15%, in HSE06 or on a mesh if one was run. Spins and tensors are averaged over it, since the supercell and its k-point often have less symmetry than the defect. Where they split like nuclei by more than that, the group found is too low. A shell is the nuclei of one element that lie about as far from the defect's middle and whose principal values match within about 5% of the largest, by symmetry or by chance. Its values are their mean, and its place, neighbours and axis are those of one of them. Only the defect's own atoms, those with the most spin and the most strongly coupled are given, and none that lies nearly as close to the defect's image in the next cell. The values are for one frozen structure, whose spin can be gathered on fewer atoms than ESR finds. A real centre that hops or tunnels between like distortions shows their average, and one on another of the host's sites may differ.", "approximate_point_group": "C1", "shells": [{"nucleus": "⁴³Ca", "count": 1, "role": "the defect's own", "place_Å": "-0.84 0.44 -1.38", "from_the_nearest_atom_with_the_most_spin_Å": 2.26, "neighbours": "4 N at 2.20 to 2.26 Å", "spin_on_each_atom": {"HSE06": 0.042, "DD-PBE0": 0.04, "r²SCAN": 0.037, "PBEsol": 0.031, "PBEsol on the mesh": 0.034}, "spin_in_its_sphere_in_HSE06": {"s": 0.003, "p": 0.012, "d": 0.027}, "isotropic_a_MHz": {"HSE06": -12.1, "DD-PBE0": -5.81, "r²SCAN": -1.41, "PBEsol": 4.28, "PBEsol on the mesh": 6.01}, "axial_b_MHz": {"HSE06": -7.07, "DD-PBE0": -6.99, "r²SCAN": -6.42, "PBEsol": -4.64, "PBEsol on the mesh": -5.69}, "principal_values_in_HSE06_MHz": [-26.2, -5.08, -5.0], "axis_of_b_in_HSE06": "0.84 0.50 0.23", "quadrupole_coupling_eQVzz/h_MHz": {"HSE06": -3.73, "DD-PBE0": -3.57, "r²SCAN": -2.89, "PBEsol": -1.7, "PBEsol on the mesh": -2.22}, "η_in_HSE06": 0.46}, {"nucleus": "¹¹⁵In", "count": 1, "role": "the defect's own", "place_Å": "0.84 -0.44 1.38", "from_the_nearest_atom_with_the_most_spin_Å": 4.89, "neighbours": "4 N at 2.07 to 2.12 Å", "spin_on_each_atom": {"HSE06": 0.0, "DD-PBE0": 0.0, "r²SCAN": 0.0, "PBEsol": 0.0, "PBEsol on the mesh": 0.0}, "isotropic_a_MHz": {"HSE06": -1.53, "DD-PBE0": -2.21, "r²SCAN": -5.11, "PBEsol": -8.87, "PBEsol on the mesh": -7.01}, "axial_b_MHz": {"HSE06": 0.12, "DD-PBE0": 0.13, "r²SCAN": 0.17, "PBEsol": 0.43, "PBEsol on the mesh": 0.21}, "principal_values_in_HSE06_MHz": [-1.75, -1.56, -1.29], "axis_of_b_in_HSE06": "0.79 -0.14 0.59", "quadrupole_coupling_eQVzz/h_MHz": {"HSE06": -93.5, "DD-PBE0": -92.0, "r²SCAN": -89.3, "PBEsol": -89.0, "PBEsol on the mesh": -88.4}, "η_in_HSE06": 0.37}, {"nucleus": "¹⁴N", "count": 1, "role": "the one with the most spin in HSE06", "place_Å": "-2.72 -0.65 -1.97", "neighbours": "3 Ga at 1.95 to 1.98 Å and 1 Ca at 2.26 Å", "spin_on_each_atom": {"HSE06": 0.766, "DD-PBE0": 0.717, "r²SCAN": 0.626, "PBEsol": 0.396, "PBEsol on the mesh": 0.439}, "spin_in_its_sphere_in_HSE06": {"s": 0.02, "p": 0.506}, "isotropic_a_MHz": {"HSE06": 28.5, "DD-PBE0": 25.4, "r²SCAN": 42.7, "PBEsol": 13.0, "PBEsol on the mesh": 13.8}, "core's_part_of_a_in_HSE06_MHz": -36.8, "axial_b_MHz": {"HSE06": 36.1, "DD-PBE0": 34.1, "r²SCAN": 30.2, "PBEsol": 18.3, "PBEsol on the mesh": 20.4}, "principal_values_in_HSE06_MHz": [101, -7.61, -7.55], "axis_of_b_in_HSE06": "0.82 0.48 0.31", "quadrupole_coupling_eQVzz/h_MHz": {"HSE06": 3.95, "DD-PBE0": 3.52, "r²SCAN": 2.58, "PBEsol": 0.41, "PBEsol on the mesh": 0.81}, "η_in_HSE06": 0.02}, {"nucleus": "⁶⁹Ga", "count": 1, "place_Å": "-2.38 -2.40 -1.17", "from_the_nearest_atom_with_the_most_spin_Å": 1.95, "neighbours": "4 N at 1.92 to 1.95 Å", "spin_on_each_atom": {"HSE06": -0.008, "DD-PBE0": -0.007, "r²SCAN": -0.008, "PBEsol": -0.002, "PBEsol on the mesh": -0.002}, "spin_in_its_sphere_in_HSE06": {"s": -0.006, "p": -0.012, "d": 0.008}, "isotropic_a_MHz": {"HSE06": -96.7, "DD-PBE0": -92.0, "r²SCAN": -90.0, "PBEsol": -55.6, "PBEsol on the mesh": -58.1}, "axial_b_MHz": {"HSE06": 1.26, "DD-PBE0": 1.67, "r²SCAN": 2.06, "PBEsol": 2.24, "PBEsol on the mesh": 2.31}, "principal_values_in_HSE06_MHz": [-99.0, -96.9, -94.2], "quadrupole_coupling_eQVzz/h_MHz": {"HSE06": 21.0, "DD-PBE0": 19.9, "r²SCAN": 17.4, "PBEsol": 13.2, "PBEsol on the mesh": 13.8}, "η_in_HSE06": 0.27}, {"nucleus": "⁶⁹Ga", "count": 1, "place_Å": "-4.07 0.51 -1.17", "from_the_nearest_atom_with_the_most_spin_Å": 1.96, "neighbours": "4 N at 1.93 to 1.96 Å", "spin_on_each_atom": {"HSE06": -0.008, "DD-PBE0": -0.007, "r²SCAN": -0.008, "PBEsol": -0.002, "PBEsol on the mesh": -0.002}, "spin_in_its_sphere_in_HSE06": {"s": -0.005, "p": -0.012, "d": 0.008}, "isotropic_a_MHz": {"HSE06": -95.4, "DD-PBE0": -90.6, "r²SCAN": -87.9, "PBEsol": -54.6, "PBEsol on the mesh": -58.4}, "axial_b_MHz": {"HSE06": 1.26, "DD-PBE0": 1.66, "r²SCAN": 2.04, "PBEsol": 2.24, "PBEsol on the mesh": 2.39}, "principal_values_in_HSE06_MHz": [-97.7, -95.5, -92.8], "quadrupole_coupling_eQVzz/h_MHz": {"HSE06": 21.7, "DD-PBE0": 20.7, "r²SCAN": 18.1, "PBEsol": 13.9, "PBEsol on the mesh": 14.8}, "η_in_HSE06": 0.26}, {"nucleus": "⁶⁹Ga", "count": 1, "place_Å": "-2.39 -0.47 -3.92", "from_the_nearest_atom_with_the_most_spin_Å": 1.98, "neighbours": "4 N at 1.92 to 1.98 Å", "spin_on_each_atom": {"HSE06": -0.005, "DD-PBE0": -0.005, "r²SCAN": -0.006, "PBEsol": 0.0, "PBEsol on the mesh": 0.0}, "spin_in_its_sphere_in_HSE06": {"s": -0.005, "p": -0.011, "d": 0.009}, "isotropic_a_MHz": {"HSE06": -81.5, "DD-PBE0": -79.1, "r²SCAN": -82.2, "PBEsol": -51.8, "PBEsol on the mesh": -54.9}, "axial_b_MHz": {"HSE06": -2.07, "DD-PBE0": -1.98, "r²SCAN": -2.2, "PBEsol": -1.94, "PBEsol on the mesh": -1.86}, "principal_values_in_HSE06_MHz": [-85.6, -81.3, -77.5], "quadrupole_coupling_eQVzz/h_MHz": {"HSE06": 26.1, "DD-PBE0": 24.8, "r²SCAN": 22.0, "PBEsol": 16.9, "PBEsol on the mesh": 17.9}, "η_in_HSE06": 0.33}, {"nucleus": "⁶⁹Ga", "count": 1, "place_Å": "-3.95 -5.08 -1.20", "from_the_nearest_atom_with_the_most_spin_Å": 4.66, "neighbours": "4 N at 1.93 to 1.95 Å", "spin_on_each_atom": {"HSE06": 0.004, "DD-PBE0": 0.004, "r²SCAN": 0.003, "PBEsol": 0.003, "PBEsol on the mesh": 0.003}, "spin_in_its_sphere_in_HSE06": {"p": 0.004, "d": 0.002}, "isotropic_a_MHz": {"r²SCAN": -15.6, "PBEsol": -11.8, "PBEsol on the mesh": -8.47}, "axial_b_MHz": {"HSE06": 3.13, "DD-PBE0": 3.37, "r²SCAN": 3.26, "PBEsol": 2.69, "PBEsol on the mesh": 2.74}, "principal_values_in_HSE06_MHz": [-11.6, -11.4, -2.15], "axis_of_b_in_HSE06": "-0.04 0.95 -0.32", "quadrupole_coupling_eQVzz/h_MHz": {"HSE06": -5.5, "DD-PBE0": -5.43, "r²SCAN": -5.01, "PBEsol": -4.02, "PBEsol on the mesh": -4.15}, "η_in_HSE06": 0.78}, {"nucleus": "¹⁴N", "count": 1, "place_Å": "-3.97 -3.24 -1.85", "from_the_nearest_atom_with_the_most_spin_Å": 2.88, "neighbours": "4 Ga at 1.92 to 1.96 Å", "spin_on_each_atom": {"HSE06": 0.059, "DD-PBE0": 0.065, "r²SCAN": 0.067, "PBEsol": 0.059, "PBEsol on the mesh": 0.058}, "spin_in_its_sphere_in_HSE06": {"s": 0.002, "p": 0.044}, "isotropic_a_MHz": {"HSE06": 4.04, "DD-PBE0": 3.42, "r²SCAN": 4.83, "PBEsol": 2.02, "PBEsol on the mesh": 1.99}, "core's_part_of_a_in_HSE06_MHz": -3.33, "axial_b_MHz": {"HSE06": 3.38, "DD-PBE0": 3.64, "r²SCAN": 3.78, "PBEsol": 3.15, "PBEsol on the mesh": 3.08}, "principal_values_in_HSE06_MHz": [10.8, 0.67, 0.66], "axis_of_b_in_HSE06": "0.57 0.82 0.03", "quadrupole_coupling_eQVzz/h_MHz": {"HSE06": 0.23, "DD-PBE0": 0.27, "r²SCAN": 0.27, "PBEsol": 0.25, "PBEsol on the mesh": 0.23}, "η_in_HSE06": 0.51}], "agreement_between_methods": {"about": "Each is against HSE06. The overlap is 1 − Σ|s − s′|/Σ(|s| + |s′|) over all atoms, and is 1 where their spins are the same. The counts and the mean are over the shells above that have a principal value of 5 MHz or more in HSE06, and the mean is of the changes' sizes, in the principal value whose axis lies nearest to that of HSE06's largest.", "DD-PBE0": {"overlap_of_the_atoms'_spins": 0.95, "shells_with_the_same_sign_of_a": "7 of 7", "same_strongest_shell": false, "mean_change_in_the_largest_principal_value_percent": 9}, "r²SCAN": {"overlap_of_the_atoms'_spins": 0.86, "shells_with_the_same_sign_of_a": "7 of 7", "same_strongest_shell": true, "mean_change_in_the_largest_principal_value_percent": 20}, "PBEsol": {"overlap_of_the_atoms'_spins": 0.63, "shells_with_the_same_sign_of_a": "6 of 7", "same_strongest_shell": false, "mean_change_in_the_largest_principal_value_percent": 43}}, "host_crystal": {"space_group": "P6_3mc", "primitive_cell_Å": ["3.1839 0.0000 0.0000", "-1.5920 2.7574 0.0000", "0.0000 0.0000 5.1846"], "supercell_matrix": [[3, -1, 1], [-2, -3, 2], [1, -2, -2]], "nearest_image_Å": 12.6}, "run_times": ["a rough start in PBEsol or PBEsol+U, an HSE06 relaxation, and the couplings in HSE06 and then in the three other methods, and in PBEsol on a mesh, in VASP (156 atoms): 6,890 s on 32 vCPUs (AMD EPYC)."]}